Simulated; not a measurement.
{"series": "Core levels after a step on Ru(0001), with a quarter layer of O in hcp hollows (2×2): TiL₄ dissociates at its bond to L", "what_changes": "the ligand L", "about": "These values are gathered from the members' own records, and the series may have further members that aren't given here. A pair of members is compared in the methods that have both. The methods disagree on it if two put it in opposite orders, each by more than any stated margin, and it's otherwise too close to tell if one is within that margin. Signs are counted likewise. A percentage is null where the mean size is within the margin. Agreement between methods doesn't show that they're right.", "quantities": [{"quantity": "Ti 2p3/2 binding energy from the Fermi level, in eV", "methods_and_checks": ["Plane-wave PAW DFT in VASP 6.6.1, as the difference of total energies with and without a core hole, corrected on a surface for the hole's periodic images. Each functional takes the same structure, which r²SCAN+rVV10 in our DFT code relaxed, mostly from a learned potential's proposal. Each element's binding energies are tied to one measured line, so the functionals' agreement on their size shows little, and it's their changes between members that test them. The runs have a frozen core, and on our test molecules r²SCAN's 2p shifts of Al, Si, P and S were on average 6 to 7% larger than all-electron PySCF's, by up to 0.6 eV, and some metals' were off by as large a share or more. A small shift whose initial- and final-state parts nearly cancel can be off by a larger one. A member with unlike atoms of an element gives the sort that its note names. Unless the quantity names an element, that atom can be of another element from one member to the next, as the one that binds comes first. Outside metals each face has its own zero, its vacuum level, so a change of binding energy between faces includes that of their potentials, and spectra wouldn't show it as it stands. Members can differ in their site and coverage, and their own records have the known errors."], "members": [{"member": "Cl", "note": "2p3/2 of Ti in Cl3Ti, bonded to 3 Cl, and to 2 O and Ru of the surface; its own record has a doubt; its sort is unchecked against measurements. The runs have no spin, and for such a Ti cases with and without spin compare poorly.", "RPBE": 455.43, "PBEsol": 455.38}, {"member": "NMe₂", "note": "2p3/2 of Ti in C6H18N3Ti, bonded to 3 N, and to 2 O of the surface; its own record has a doubt; its sort is unchecked against measurements. The runs have no spin, and for such a Ti cases with and without spin compare poorly.", "RPBE": 455.27, "PBEsol": 455.19}]}, {"quantity": "shift from the substrate's own line, of a surface atom that the species has changed, in eV", "methods_and_checks": ["Plane-wave PAW DFT in VASP 6.6.1, as the difference of total energies with and without a core hole, corrected on a surface for the hole's periodic images. Each functional takes the same structure, which r²SCAN+rVV10 in our DFT code relaxed, mostly from a learned potential's proposal. Each element's binding energies are tied to one measured line, so the functionals' agreement on their size shows little, and it's their changes between members that test them. The runs have a frozen core, and on our test molecules r²SCAN's 2p shifts of Al, Si, P and S were on average 6 to 7% larger than all-electron PySCF's, by up to 0.6 eV, and some metals' were off by as large a share or more. A small shift whose initial- and final-state parts nearly cancel can be off by a larger one. A member with unlike atoms of an element gives the sort that its note names. Unless the quantity names an element, that atom can be of another element from one member to the next, as the one that binds comes first. Outside metals each face has its own zero, its vacuum level, so a change of binding energy between faces includes that of their potentials, and spectra wouldn't show it as it stands. Members can differ in their site and coverage, and their own records have the known errors."], "members": [{"member": "Cl", "note": "3d5/2 of surface Ru bonded to O and 9 Ru, and to Cl of the species; its sort is unchecked against measurements", "r²SCAN": 0.21, "RPBE": 0.2, "PBEsol": 0.21}, {"member": "NMe₂", "note": "3d5/2 of surface Ru bonded to 9 Ru, and to N of the species; its own record has a doubt; its sort is unchecked against measurements", "r²SCAN": 0.01, "RPBE": 0.0, "PBEsol": 0.01}], "agreement": {"margin": 0.1, "all methods": {"on_each_member's_sign": {"agree": 1, "disagree": 0, "too_close_to_tell": 1}, "on_each_pair's_order": {"agree": 1, "disagree": 0}}, "RPBE against r²SCAN": {"on_each_member's_sign": {"agree": 1, "disagree": 0, "too_close_to_tell": 1}, "on_each_pair's_order": {"agree": 1, "disagree": 0}, "mean_difference": -0.01, "mean_absolute_difference_as_percent_of_the_mean_size": 9.1, "mean_absolute_difference_in_changes_between_members_as_percent_of_their_mean_size": 0.0}, "PBEsol against r²SCAN": {"on_each_member's_sign": {"agree": 1, "disagree": 0, "too_close_to_tell": 1}, "on_each_pair's_order": {"agree": 1, "disagree": 0}, "mean_difference": 0.0, "mean_absolute_difference_as_percent_of_the_mean_size": 0.0, "mean_absolute_difference_in_changes_between_members_as_percent_of_their_mean_size": 0.0}}}]}